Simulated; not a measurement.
{"formula": "BaLa2Ru", "space_group": "R-3m", "property": "Mössbauer parameters", "of": {"nucleus": "99Ru"}, "method": {"name": "r²SCAN", "program": "dft", "known_error": "In our tests its isomer shifts missed 11 measured ones by 0.06 mm/s on average, of a range of 1.9."}, "notes": ["The parameters are for atoms at rest. Velocities are for the γ ray of 89.4 keV. The coupling is eQVzz, for the excited level's tabulated quadrupole moment Q of +231 mb (Stone, IAEA, INDC(NDS)-0833, 2021).", "The hyperfine field rests on the calculated magnetic order, leaves out its orbital and dipolar parts, which can be as large, and isn't given as a value. In our tests on two oxides, with parallel spins, it was 0.9 and 2.9 times the measured one.", "The isomer shift is against Ru metal, from the density at the nucleus by a straight line that is fitted to the measured shifts of 11 sites. Four of those are complex ions, which we calculated in salts of our own choice. We haven't compared this nucleus's calculated couplings with measured ones."], "caution": "Some of these results are doubtful; see the notes after them.", "values": {"sites": {"Ru": {"isomer_shift_mm_per_s": 0.39, "quadrupole_coupling_mm_per_s": -0.27, "Vzz_1e21_V_per_m2": -3.43, "asymmetry": 0, "Vzz_axis": "along c", "contact_hyperfine_field_T": null}}}, "structure": {"cell": {"a": 4.225, "c": 30.907}, "sites": [["Ba", "3a", 0, 0, 0], ["La", "6c", 0, 0, 0.214], ["Ru", "3b", 0, 0, 0.5]], "relaxed_in": "r²SCAN", "starting_structure": "a calculated one from the Alexandria database"}, "ground_state": {"method": "r²SCAN", "program": "dft", "energy_above_hull_meV_per_atom": 85, "magnetic_order": "ferromagnetic", "kind_of_order_is_decided_in_this_method": false}, "notes_on_the_results": {"notes": ["The run for the nuclei lost most of the crystal's weak moments, so its values aren't those of the magnetic state.", "At Ru the calculation gives a contact hyperfine field of +2.8 T, counted as positive along the crystal's net spin moment.", "By Löwdin's projections, Ru's d orbitals hold 7.62 electrons, and dxy + dx²−y² − (dxz + dyz)/2 − dz² is −0.03, with z along the axis of Vzz. These counts move charge from anions to cations, so they compare only between sites with like neighbours, and to about 0.03 electron. A positive imbalance makes Vzz more positive, but uneven p orbitals, which aren't counted, often outweigh it.", "The remaining notes are on the crystal's structure and ground state.", "Another structure of this formula, one from Alexandria in space group Pmmn, lies 48 meV per atom below the crystal.", "The magnetic order is undecided, since a rougher run with opposed spins, which are slight within the atomic spheres, ended near or below parallel spins and wasn't followed up. DFT often gives a metal weak moments that the real one lacks, so this one's may not be real."]}, "run_times": {"this_property": ["r²SCAN single point with electric field gradients, 2 runs (4 atoms, spin-polarised): 55 s (2,646 k-points) and 1.8 min (8,000 k-points) on 16 vCPUs (AMD EPYC).", "r²SCAN single point, 2 runs (4 atoms, 1,728 k-points, spin-polarised): 97 s to 1.8 min each on 16 vCPUs.", "Together these used 98 vCPU-minutes."]}}